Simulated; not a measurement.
{"material": "amorphous Zr₈₀Ti₂₀", "nominal_atomic_percent": {"Ti": 20.0, "Zr": 80.0}, "how_its_cells_were_made": "The learned potential PET-MAD-S 1.6 cooled 6 melts of about 100 atoms (starting temperature 1800 to 2000 K) at 42 to 140 K/ps, with its pressure corrected to DFT's, to 45% of their starting temperature, and then to 300 K in a few ps. VASP, in r²SCAN at one k-point, without spin, then relaxed each glass's atoms and volume at 0 K. So fast a quench leaves more disorder than a real glass has, and the composition may really crystallise or unmix.", "cell": "Number 1 of 3. One cell's values scatter about the glass's.", "atoms_in_the_cell": {"Ti": 20, "Zr": 80}, "structure": {"method": "A learned potential's quench, relaxed in r²SCAN by VASP.", "cubic_cell_side_angstrom": 13.028, "positions_angstrom": {"Ti": [[5.89, 2.57, 3.87], [6.58, 8.15, 5.6], [8.68, 6.61, 4.57], [1.01, 12.46, 5.3], [10.97, 8.05, 11.44], [1.69, 11.82, 9.55], [4.07, 1.98, 1.63], [6.19, 11.61, 8.47], [1.03, 1.15, 3.17], [0.22, 5.53, 4.76], [11.65, 0.49, 3.94], [12.43, 3.3, 3.4], [6.44, 5.35, 12.81], [7.26, 0.93, 5.76], [11.05, 7.46, 5.62], [4.3, 12.91, 9.9], [4.01, 8.92, 6.57], [5.99, 10.55, 10.88], [5.96, 5.55, 4.68], [4.24, 7.18, 0.61]], "Zr": [[5.67, 1.51, 8.03], [8.89, 1.45, 3.24], [2.28, 1.66, 8.53], [4.65, 8.08, 3.52], [3.74, 9.94, 9.04], [2.62, 7.08, 8.97], [0.98, 3.27, 0.97], [5.12, 6.2, 7.47], [8.79, 10.46, 10.5], [10.59, 8.07, 8.64], [1.25, 3.87, 10.99], [11.14, 11.02, 12.39], [6.57, 8.72, 8.5], [1.86, 7.06, 12.17], [3.73, 0.77, 4.63], [1.06, 11.13, 12.61], [7.16, 7.06, 2.24], [0.36, 7.32, 7.07], [7.23, 3.76, 6.38], [2.29, 9.16, 1.82], [3.81, 4.23, 9.38], [8.21, 7.29, 10.55], [12.53, 8.5, 0.99], [6.79, 2.23, 0.79], [1.68, 6.18, 2.16], [7.58, 11.46, 0.3], [2.47, 3.6, 3.78], [11.33, 4.84, 7.07], [7.42, 9.94, 3.19], [10.41, 1.46, 6.27], [2.65, 12.54, 1.77], [3.16, 10.76, 4.35], [12.55, 12.9, 7.67], [11.64, 10.79, 9.2], [8.55, 3.17, 11.67], [8.89, 11.98, 4.88], [12.31, 5.6, 12.94], [6.22, 12.9, 2.85], [10.2, 9.01, 3.62], [11.54, 10.56, 5.81], [12.98, 11.13, 2.75], [10.45, 3.2, 1.36], [1.17, 10.1, 7.18], [9.96, 11.7, 2.14], [12.26, 2.69, 8.73], [10.26, 0.45, 9.95], [2.83, 6.53, 5.21], [12.36, 0.52, 0.92], [6.81, 4.57, 9.63], [1.53, 4.59, 7.44], [5.97, 11.09, 5.67], [0.54, 2.29, 5.84], [12.85, 0.28, 10.83], [3.59, 4.51, 12.71], [7.23, 0.31, 10.59], [8.84, 9.37, 6.56], [0.56, 8.49, 4.25], [8.93, 12.18, 7.8], [4.19, 3.47, 6.21], [8.93, 2.69, 8.52], [10.05, 5.2, 9.97], [6.62, 8.53, 12.82], [9.51, 0.67, 12.91], [9.89, 3.96, 4.69], [9.45, 8.91, 0.74], [8.4, 6.28, 7.48], [11.55, 2.89, 11.75], [5.11, 2.4, 11.19], [2.31, 1.19, 12.07], [4.86, 12.81, 12.77], [4.82, 4.86, 2.33], [9.31, 5.92, 0.08], [3.56, 9.72, 11.97], [12.84, 6.03, 9.76], [4.91, 10.42, 1.67], [0.56, 9.0, 10.28], [4.95, 7.04, 10.83], [3.4, 12.26, 7.13], [7.9, 4.39, 2.57], [11.04, 6.08, 2.74]]}}, "density": {"method": "The volume that VASP's r²SCAN gave after the learned potential's quench.", "known_error": "Against 31 measured amorphous metals it was 3% high on average, and its root-mean-square error in a change was 9%.", "g_per_cm3": 6.2}, "resistivity": {"method": "Calculated by the Kubo–Greenwood formula, in r²SCAN without spin, by our plane-wave PAW DFT code, at 500 eV on a shifted 3×3×3 mesh. The formula's delta function is broadened to a half-width of 0.1 eV at 1/e of its height. The conductivity is averaged over the axes. The structure is VASP's relaxed one, with no thermal motion, so the temperature enters only by the Fermi function. Spin–orbit coupling, localisation beyond the cell, and a real sample's impurities, voids and surfaces are left out.", "known_error": "It narrowly missed our bar on 93 measured amorphous metals with under 40% of Mn, Fe and Co. It was about 10% low on average, and the root-mean-square error of the logarithm was 26% (32% among films), against 53% for one constant. By a split made afterwards, the 71 that are based on transition metals give 21% against 28%, with 83% of clearly different pairs in the right order, where our bar is 85%. All ten that measure over 300 µΩ cm came out at 0.4 to 0.7 of that. Only one of the 93 held nitrogen, and none was a boride or phosphide of an early transition metal.", "at_300_k_microohm_cm": 143.0, "at_other_broadenings_microohm_cm": {"0.05 eV": 150.0, "0.2 eV": 141.0, "0.4 eV": 137.0}, "notes_on_the_results": {"cautions": ["Among the checked alloys that were calculated at 100 to 200 µΩ cm, one constant did as well as this method (22%), so a small difference from another such alloy may not be real."]}}, "density_of_states": {"method": "Our sums over the same levels, in r²SCAN without spin, by our plane-wave PAW DFT code, each broadened by exp(−x²/s²) with s = 0.15 eV, and counting both spins.", "known_error": "It wasn't checked against measurements. A measured Sommerfeld coefficient is larger than the bare one, by the electrons' coupling to vibrations and spins.", "at_the_fermi_level_per_ev_and_atom": 1.2}, "run_times": ["r²SCAN ground state and Kubo–Greenwood sums in our DFT code (100 atoms): 447 s on 16 vCPUs (AMD EPYC)."]}